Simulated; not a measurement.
{"formula": "Zr3PbO", "space_group": "Cmcm", "property": "surface energy and work function", "of": {"face": "(0 1 0)", "terminations": ["2 Zr, with Zr at 0.96 Å beneath it as cut", "2 Pb, with 2 Zr at 1.44 Å beneath it as cut"]}, "method": {"name": "r²SCAN on a slab", "program": "dft", "known_error": "In our r²SCAN tests, work functions were 0.2 eV too low on average and up to 0.7 (37 faces of 16 crystals), and five elements' mean surface energies within 21% of measurement; compounds' are untested."}, "notes": ["The surface stress is rough: in our test on one face of a metal, it went from 0.8 to 1.9 N/m with the mesh and the thickness.", "The cut breaks 27.8 Zr–Pb (2.98 to 3.35 Å) and 12.3 Zr–Zr (3.46 Å) bonds per nm², for the two new faces together.", "The slab's two sides differ, so its energy and stress are their means, and any pair of numbers is in the order of the terminations.", "The slab is bare and stoichiometric. A learned potential (PET-OMat) chose its cut and starting positions, from which r²SCAN relaxed it, with its middle held. A reconstruction may have been missed, and no other thickness was tried.", "The values leave out spin–orbit coupling."], "values": {"mean_surface_energy_J_per_m2": 1.54, "work_function_eV": [3.9, 4.57], "mean_tensile_surface_stress_averaged_over_directions_N_per_m": 3.2, "outer_atoms_move_out_from_slab_middle_A": [{"Zr": -0.07}, {"Pb": 0.15}]}, "structure": {"cell": {"a": 3.583, "b": 11.523, "c": 9.04}, "sites": [["Zr", "4c", 0, 0.0422, 0.25], ["Zr", "8f", 0, 0.3748, 0.0385], ["Pb", "4c", 0, 0.7514, 0.25], ["O", "4a", 0, 0, 0]], "relaxed_in": "r²SCAN", "starting_structure": "a calculated one from the Open Quantum Materials Database", "slab": {"atoms": 30, "thickness_A": 17.3, "surface_cell": {"a": 3.58, "b": 9.04, "gamma": 90.0}}}, "ground_state": {"method": "r²SCAN", "program": "dft", "energy_above_hull_meV_per_atom": 120, "magnetic_order": "none"}, "notes_on_the_results": {"notes": ["Another cut of this face gives 1.44 J/m²."]}, "run_times": {"this_property": ["The learned potential PET-OMat, first guess at the structure, which DFT may not use (10 atoms): 6 s on 4 vCPUs (AMD EPYC).", "The learned potential PET-OMat, screening and relaxations of candidate slabs, 3 runs (at most 112 atoms): from 38 s (1 face) to 3.5 min (14 faces) on 16 vCPUs (AMD EPYC), summing to 4.8 min.", "r²SCAN relaxation in a fixed cell, 4 runs (cell with vacuum): from 36 s (30 atoms, 44 k-points, 6 steps) to 84 s (20 atoms, 66 k-points, 5 steps) on 16 vCPUs (Intel Xeon), summing to 4.0 min.", "r²SCAN single point, 5 runs: from 27 s (10 atoms, 1,152 k-points) to 2.1 min (30 atoms, 96 k-points, cell with vacuum) on 16 vCPUs (Intel Xeon), summing to 5.7 min.", "r²SCAN single point, 2 runs (10 atoms): 39 s (1,152 k-points) and 96 s (1,050 k-points) on 4 vCPUs.", "Together these used 4.0 vCPU-hours.", "These runs were for 4 cuts of its faces together."]}}